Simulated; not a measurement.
{"formula": "PdAg5Au4", "space_group": "P4/mmm", "property": "optical response and colour of a metal", "method": {"name": "r²SCAN", "program": "dft", "known_error": "In our tests on 21 metals, its reflectance near 633 nm missed the measured one by 4 percentage points in the median, but by 19 to 28 in copper, TiN and AuAl₂, and in an earlier test by 38 in VN."}, "notes": ["The spectrum is that of independent particles, without local fields or spin–orbit coupling. The free electrons' damping isn't calculated, but taken as 0.1 eV. The transitions between bands are smeared by 0.1 eV, and their lifetimes, which would smooth peaks and dips, are left out.", "A reflectance is a flat surface's at normal incidence, and the colour is that of its mirror reflection in daylight. They and ε are means over polarisations. The film is free-standing and has that mean ε, and the sunlight is AM1.5G. The sphere is far smaller than the wavelength, and a value for a range is a mean over photon energy.", "r²SCAN puts the filled d bands of Ag and Au too high, so any transitions from them begin too low, in a true metal by some tenths of an eV.", "The lowest plasmon is taken as the first energy at which ε₁ rises through zero with an ε₂ under 2, or under 5 if that zero is sharp."], "structure": {"cell": {"a": 2.889, "c": 20.464}, "sites": [["Pd", "1a", 0, 0, 0], ["Ag", "1d", 0.5, 0.5, 0.5], ["Ag", "2h", 0.5, 0.5, 0.0944], ["Ag", "2h", 0.5, 0.5, 0.2969], ["Au", "2g", 0, 0, 0.1955], ["Au", "2g", 0, 0, 0.3984]], "relaxed_in": "r²SCAN", "starting_structure": "a calculated one from the Alexandria database"}, "values": {"unscreened_plasma_energy_of_free_electrons_eV": 7.75, "least_unscreened_plasma_energy_over_polarisations_eV": 7.07, "polarisation_of_plasmon_and_onset": "across c", "lowest_plasmon_eV": null, "interband_onset_eV": null, "reflectance_percent": {"450 nm": 47, "550 nm": 75, "633 nm": 81, "650 nm": 82}, "permittivity_at_633_nm": {"ε1": -14, "ε2": 6.4}, "interband_ε2": {"0.5 eV": 50, "0.75 eV": 34, "1 eV": 13, "1.25 eV": 9.5, "1.5 eV": 8.0, "2 eV": 5.4, "3 eV": 6.8, "5 eV": 4.4}, "plasmonic_quality_−ε1/ε2_at_633_nm": 2.2, "colour_CIELAB": {"L*": 89, "a*": -3, "b*": 23, "C*": 23}, "sunlight_absorbed_by_an_opaque_piece_percent": 21, "daylight_through_a_10_nm_film_percent": 48, "width_of_hyperbolic_range_eV": 0.0, "absorption_of_a_small_sphere_in_water_um2_per_um3": {"400 to 700 nm": 33, "700 to 1350 nm": 2.0}, "mean_interband_ε2_from_800_to_2500_nm": 20}, "ground_state": {"method": "r²SCAN", "program": "dft", "energy_above_hull_meV_per_atom": 18, "magnetic_order": "none"}, "notes_on_the_results": {"notes": ["The free electrons' plasma energy is 7.75 eV (8.1 across c and 7.1 along c). The plasmon is given for light polarised across c, where the crystal conducts best. That polarisation's ε₁ first rises through zero at 6.21 eV, but with an ε₂ of 3.2 that is too damped to count as a plasmon. With such a loss a zero counts only if its width is under a fifth of its energy, and this one's width is more than that energy. That polarisation has no plasmon up to 24 eV.", "Up to 8 eV, the mean ε₂ of the transitions between bands has a local peak of 6.9 at 3.2 eV. For light polarised across c, the ε₂ of the transitions between bands is already over 1 at 0.3 eV, the lowest energy that is looked at, so no onset is given.", "At 633 nm, by axis, ε is −15 + 5.3i across c and −11 + 8.4i along c. Depending on the polarisation, it reflects 86% across c and 73% along c, a contrast of 13 points.", "Between 0.5 and 5 eV, a small sphere of it in water absorbs with its most prominent peak at 2.58 eV, where its cross-section for each volume is 55 μm² per μm³ and ε is −4.0 + 4.5i for the polarisation that absorbs most. By 5 eV that cross-section has risen further, to 86. The sphere's plasmon needs ε₁ near −3.5 and a small ε₂.", "From 6.01 eV to 6.20 eV, ε₁ is negative for one polarisation and positive for another. But to count as hyperbolic it has to be larger in size than ε₂ in both, and no such range is 0.05 eV wide. Within that stretch it comes nearest at 6.10 eV, where ε is −0.09 + 3.2i across c and 0.09 + 3.3i along c."]}, "run_times": {"this_property": ["r²SCAN single point with independent-particle optics (10 atoms, 484 k-points, 242-point k-mesh for the optics, 155 bands, k·p interpolation between the k-points): 2.5 min on 4 vCPUs (AMD EPYC)."]}}